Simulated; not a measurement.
{"material": "Pm-3m NiAl(110) on I-4 Ti₃Ge(110)", "family": "joints between two conductors", "design": {"substrate": "Ti3Ge", "film": "NiAl", "fit": 1}, "method": "One abrupt interface between two stoichiometric slabs in vacuum, at 0 K, with the film strained to the substrate. Indices are on the axes of each space group's standard setting. Each crystal was relaxed beforehand in r²SCAN+rVV10 in VASP. The learned potential PET-MAD ranked its faces and endings, and with D3 chose the arrangement, and but for magnetic metals and some other magnets set the film's thinning and inner displacements and each slab's far face, which DFT holds as they are. r²SCAN+rVV10 in our DFT code (PAW, 480 eV, dipole correction) relaxed up to 6 Å on each side of the interface, and the same atoms of each slab alone, for up to three pairs of endings. The values are those of the pair with the highest work of separation less the cost of its two cuts, which is the potential's less what the bare slabs gain in DFT.", "check_against_measurements": {"summary": "The works were compared with published values for 30 pairs. The 6 pairs of solid elements, whose values rest on estimated surface energies, were 0.27 J/m² off (root mean square), but the 24 of a metal on a carbide, nitride or boride, mostly measured as liquid drops and then raised by 28% (the median by which the solid metals' calculated surface energies exceed their liquids' measured surface tensions), were 1.3 J/m² too high on average, and their differences hardly beat predicting none (1.15 against 1.26 J/m²). The work functions of 41 faces, nearly all of elements, were 0.31 eV off, and 0.11 eV too low on average. Works between other compounds, and the distance, are unchecked. About a fifth of the library was added after this comparison: most of its magnets, ordered alloys and semimetals, every crystal of over 24 atoms, and those with Pr, Nd or a noble gas.", "properties": {"work of separation": {"bar": "missed, with an error in a change of 1.18 J/m², against a bar of 0.45 and 1.44 for predicting no change", "least_change_taken_as_resolved": "1.45 J/m²"}, "contact potential": {"bar": "missed, with an error in a change of 0.41 eV, against a bar of 0.30 and 0.82 for predicting no change", "least_change_taken_as_resolved": "0.45 eV"}}}, "warnings": ["Nothing tests how far the two crystals would react in time, or whether this interface could be grown. Other faces, endings or oxygen contents can give very different values."], "substrate": {"formula": "Ti3Ge", "space_group": "I-4", "lattice_lengths_A": [10.184, 10.184, 5.129], "face": "(110)", "cells_in_the_ending": 1, "outer_planes_before_relaxing": "Ti₂, TiGe at 0.5 Å, Ge at 1.1 Å, Ti at 1.5 Å", "on_the_relaxed_bare_face": "each element's outermost atom lies at a depth of 0.0 Å for Ti and 0.1 Å for Ge", "bare_work_function_eV": 3.74}, "film": {"formula": "NiAl", "space_group": "Pm-3m", "lattice_lengths_A": [2.857, 2.857, 2.857], "face": "(110)", "cells_in_the_ending": 1, "outer_planes_before_relaxing": "NiAl, NiAl at 2.0 Å", "on_the_relaxed_bare_face": "each element's outermost atom lies at a depth of 0.0 Å for Al and 0.1 Å for Ni", "note": "The lattice lengths are the unstrained crystal's, and the bare levels the strained film's.", "bare_work_function_eV": 4.96}, "fit": "6 cells of NiAl(110) on 2 of Ti₃Ge(110), with [1-11] along [001], in 73.9 Å² and 136 atoms; the film is strained by +3.6% and +2.9% in the plane and −1.5% along its normal", "values": {"work_of_separation_J_per_m2": 2.98, "shortest_distance_across_A": 2.43, "contact_potential_eV": 1.22}, "standard_errors": {}, "definitions": {"work_of_separation_J_per_m2": "The energy to part the interface into two relaxed slabs, with the film still strained.", "shortest_distance_across_A": "The shortest distance between an atom of the substrate and one of the film.", "contact_potential_eV": "The film's work function less the substrate's, on the bare faces that join."}, "search": ["the learned potential PET-MAD, with D3's dispersion, relaxed 32 placings, and has a work of separation of 3.27 J/m² for this one", "Ti₃Ge ends, before relaxing and in one cell of its face, in Ti₂, TiGe at 0.5 Å, Ge at 1.1 Å, Ti at 1.5 Å", "NiAl ends, before relaxing and in one cell of its face, in NiAl, NiAl at 2.0 Å"], "other_endings": [], "bonding": "shortest distance across 2.43 Å (Ni–Ti, the film's atom first); contacts within 1.17 times their covalent radii and 0.7 Å of both atoms' shortest: Ni–Ti 17.6 per nm² at 2.43–3.13 Å, Ni–Ge 5.4 per nm² at 2.48–2.65 Å, Al–Ti 16.2 per nm² at 2.60–3.22 Å, Al–Ge 5.4 per nm² at 2.74–2.80 Å", "structure": {"cell_A": [[5.129, 0.0, 0.0], [0.0, 14.403, 0.0], [0.0, 0.0, 38.4]], "symbols": "Ti Ti Ge Ti Ge Ti Ti Ti Ti Ti Ti Ge Ti Ge Ti Ti Ti Ti Ge Ti Ge Ti Ti Ti Ti Ti Ti Ge Ti Ge Ti Ti Ti Ti Ge Ti Ge Ti Ti Ti Ti Ti Ti Ge Ti Ge Ti Ti Ti Ti Ge Ti Ge Ti Ti Ti Ti Ti Ti Ge Ti Ge Ti Ti Ni Al Ni Al Ni Al Ni Al Ni Al Ni Al Ni Al Ni Al Ni Al Ni Al Ni Al Ni Al Ni Al Ni Al Ni Al Ni Al Ni Al Ni Al Ni Al Ni Al Ni Al Ni Al Ni Al Ni Al Ni Al Ni Al Ni Al Ni Al Ni Al Ni Al Ni Al Ni Al Ni Al Ni Al Ni Al Ni Al", "substrate_atoms": 64, "positions_from_the_learned_potential_A": [[0.07, 3.87, 6.98], [3.9, 1.28, 7.04], [1.36, 1.72, 7.1], [3.83, 6.36, 7.48], [1.25, 5.99, 7.72], [2.81, 3.74, 8.29], [2.59, 0.74, 9.39], [4.93, 2.24, 9.44], [4.95, 4.98, 9.79], [2.61, 6.48, 9.9], [2.76, 3.43, 11.03], [1.16, 1.25, 11.47], [3.75, 0.84, 12.0], [1.4, 5.44, 12.0], [3.94, 5.96, 12.41], [5.09, 3.37, 12.53], [2.53, 3.84, 13.96], [1.38, 1.24, 14.08], [3.97, 1.77, 14.48], [1.19, 6.37, 14.48], [3.72, 5.96, 15.02], [0.18, 3.77, 15.47], [0.03, 0.72, 16.61], [2.36, 2.25, 16.66], [2.36, 4.96, 17.03], [5.09, 6.45, 17.14], [0.13, 3.47, 18.24], [3.73, 1.23, 18.66], [1.18, 0.84, 19.3], [3.96, 5.48, 19.48], [1.38, 5.99, 19.42], [2.46, 3.34, 19.42], [2.63, 11.07, 6.98], [1.33, 8.48, 7.04], [3.93, 8.92, 7.1], [1.26, 13.56, 7.48], [3.81, 13.2, 7.72], [0.24, 10.94, 8.29], [0.03, 7.94, 9.39], [2.37, 9.45, 9.44], [2.38, 12.18, 9.79], [0.04, 13.68, 9.9], [0.19, 10.63, 11.03], [3.72, 8.45, 11.47], [1.19, 8.04, 12.0], [3.97, 12.64, 12.0], [1.38, 13.16, 12.41], [2.53, 10.57, 12.53], [5.09, 11.04, 13.96], [3.94, 8.44, 14.08], [1.4, 8.97, 14.48], [3.75, 13.57, 14.48], [1.17, 13.17, 15.01], [2.76, 10.98, 15.42], [2.6, 7.9, 16.6], [4.95, 9.43, 16.62], [4.97, 12.17, 17.0], [2.6, 13.7, 17.09], [2.71, 10.64, 18.08], [1.19, 8.42, 18.66], [3.76, 8.05, 19.22], [1.46, 12.66, 19.24], [4.02, 13.15, 19.54], [5.13, 10.54, 19.32], [4.9, 3.18, 31.31], [4.05, 5.58, 31.42], [3.19, 4.38, 29.38], [0.62, 4.38, 29.43], [4.9, 3.18, 27.44], [4.04, 5.58, 27.43], [3.18, 4.38, 25.45], [0.61, 4.38, 25.44], [4.86, 3.18, 23.42], [4.07, 5.58, 23.49], [3.08, 4.38, 21.56], [0.51, 4.26, 21.36], [1.48, 5.58, 31.31], [0.63, 7.98, 31.42], [4.9, 6.78, 29.38], [2.33, 6.78, 29.43], [1.48, 5.59, 27.44], [0.62, 7.98, 27.43], [4.92, 6.77, 25.45], [2.33, 6.77, 25.44], [1.45, 5.54, 23.43], [0.68, 8.0, 23.45], [5.01, 6.76, 21.52], [2.5, 6.84, 21.63], [4.9, 10.38, 31.31], [4.05, 12.79, 31.42], [3.19, 11.58, 29.38], [0.62, 11.58, 29.43], [4.9, 10.39, 27.44], [4.04, 12.79, 27.43], [3.14, 11.58, 25.42], [0.61, 11.58, 25.49], [4.89, 10.37, 23.58], [3.97, 12.78, 23.48], [2.78, 10.97, 20.52], [0.48, 11.65, 21.61], [3.19, 7.98, 31.31], [2.34, 10.38, 31.42], [1.48, 9.18, 29.38], [4.04, 9.18, 29.43], [3.19, 7.99, 27.44], [2.33, 10.39, 27.43], [1.5, 9.18, 25.43], [4.05, 9.19, 25.5], [3.26, 8.03, 23.55], [2.31, 10.39, 23.33], [1.39, 8.96, 21.17], [4.08, 9.2, 21.6], [1.48, 12.78, 31.31], [0.63, 0.78, 31.42], [4.9, 13.98, 29.38], [2.33, 13.98, 29.43], [1.48, 12.79, 27.44], [0.62, 0.78, 27.43], [4.88, 13.99, 25.47], [2.33, 13.99, 25.47], [1.4, 12.77, 23.53], [0.65, 0.82, 23.55], [4.96, 14.06, 21.66], [2.32, 13.98, 21.59], [3.19, 0.78, 31.31], [2.34, 3.18, 31.42], [1.48, 1.98, 29.38], [4.04, 1.98, 29.43], [3.19, 0.78, 27.44], [2.33, 3.18, 27.43], [1.5, 2.0, 25.48], [4.05, 2.0, 25.47], [3.22, 0.81, 23.51], [2.31, 3.17, 23.49], [1.45, 1.97, 21.54], [4.02, 1.89, 21.33]], "relaxed_positions_A": [[0.07, 3.87, 6.98], [3.9, 1.28, 7.04], [1.36, 1.72, 7.1], [3.83, 6.36, 7.48], [1.25, 5.99, 7.72], [2.81, 3.74, 8.29], [2.59, 0.74, 9.39], [4.93, 2.24, 9.44], [4.95, 4.98, 9.79], [2.61, 6.48, 9.9], [2.76, 3.43, 11.03], [1.16, 1.25, 11.47], [3.75, 0.84, 12.0], [1.4, 5.44, 12.0], [3.94, 5.96, 12.41], [5.09, 3.37, 12.53], [2.53, 3.84, 13.96], [1.38, 1.24, 14.08], [3.97, 1.77, 14.48], [1.19, 6.37, 14.48], [3.72, 5.96, 15.01], [0.18, 3.76, 15.47], [0.05, 0.71, 16.63], [2.37, 2.24, 16.66], [2.34, 4.96, 17.0], [5.11, 6.45, 17.12], [0.15, 3.48, 18.26], [3.74, 1.24, 18.66], [1.18, 0.85, 19.31], [3.97, 5.49, 19.49], [1.4, 5.98, 19.4], [2.47, 3.36, 19.44], [2.63, 11.07, 6.98], [1.33, 8.48, 7.04], [3.93, 8.92, 7.1], [1.26, 13.56, 7.48], [3.81, 13.2, 7.72], [0.24, 10.94, 8.29], [0.03, 7.94, 9.39], [2.37, 9.45, 9.44], [2.38, 12.18, 9.79], [0.04, 13.68, 9.9], [0.19, 10.63, 11.03], [3.72, 8.45, 11.47], [1.19, 8.04, 12.0], [3.97, 12.64, 12.0], [1.38, 13.16, 12.41], [2.53, 10.57, 12.53], [5.09, 11.04, 13.96], [3.94, 8.44, 14.08], [1.4, 8.97, 14.48], [3.75, 13.57, 14.48], [1.16, 13.18, 15.0], [2.75, 10.98, 15.42], [2.61, 7.9, 16.61], [4.96, 9.44, 16.64], [4.94, 12.18, 16.98], [2.61, 13.7, 17.09], [2.75, 10.65, 18.14], [1.21, 8.41, 18.65], [3.78, 8.04, 19.22], [1.47, 12.68, 19.3], [4.03, 13.15, 19.54], [5.17, 10.56, 19.29], [4.92, 3.18, 31.32], [4.06, 5.58, 31.43], [3.21, 4.38, 29.39], [0.64, 4.38, 29.44], [4.91, 3.18, 27.45], [4.06, 5.58, 27.44], [3.2, 4.36, 25.44], [0.63, 4.37, 25.45], [4.84, 3.16, 23.4], [4.09, 5.58, 23.48], [3.08, 4.33, 21.59], [0.53, 4.27, 21.37], [1.5, 5.58, 31.32], [0.64, 7.98, 31.43], [4.92, 6.78, 29.39], [2.35, 6.78, 29.44], [1.49, 5.58, 27.45], [0.64, 7.98, 27.44], [4.96, 6.76, 25.46], [2.36, 6.76, 25.44], [1.48, 5.54, 23.43], [0.72, 8.01, 23.46], [5.04, 6.79, 21.54], [2.53, 6.81, 21.62], [4.92, 10.38, 31.32], [4.06, 12.78, 31.43], [3.21, 11.58, 29.39], [0.64, 11.58, 29.44], [4.91, 10.38, 27.45], [4.06, 12.78, 27.44], [3.13, 11.58, 25.44], [0.61, 11.59, 25.5], [4.88, 10.37, 23.61], [3.98, 12.77, 23.5], [2.83, 11.04, 20.63], [0.47, 11.63, 21.62], [3.21, 7.98, 31.32], [2.35, 10.38, 31.43], [1.5, 9.18, 29.39], [4.06, 9.18, 29.44], [3.2, 7.98, 27.45], [2.35, 10.38, 27.44], [1.53, 9.19, 25.43], [4.07, 9.17, 25.51], [3.32, 8.03, 23.53], [2.32, 10.39, 23.33], [1.44, 8.95, 21.06], [4.12, 9.22, 21.59], [1.5, 12.78, 31.32], [0.64, 0.78, 31.43], [4.92, 13.98, 29.39], [2.35, 13.98, 29.44], [1.49, 12.78, 27.45], [0.64, 0.78, 27.44], [4.89, 14.0, 25.47], [2.34, 13.98, 25.47], [1.4, 12.76, 23.53], [0.67, 0.82, 23.56], [4.99, 14.08, 21.68], [2.34, 13.95, 21.6], [3.21, 0.78, 31.32], [2.35, 3.18, 31.43], [1.5, 1.98, 29.39], [4.06, 1.98, 29.44], [3.2, 0.78, 27.45], [2.35, 3.18, 27.44], [1.53, 1.98, 25.51], [4.07, 2.0, 25.48], [3.25, 0.81, 23.51], [2.3, 3.15, 23.5], [1.45, 1.97, 21.53], [4.02, 1.87, 21.32]], "largest_force_eV_per_A": 0.03}, "run_times": ["structure search with the learned potential PET-MAD and D3 (136 atoms): 199 s on 16 vCPUs (AMD EPYC).", "r²SCAN+rVV10 relaxation of a slab in our DFT code, 3 runs (64 to 136 atoms): 77 to 457 s each on 16 vCPUs (AMD EPYC).", "r²SCAN+rVV10 single point of a slab in our DFT code, 3 runs (64 to 136 atoms): 38 to 223 s each on 16 vCPUs (AMD EPYC)."]}